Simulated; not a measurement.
{"formula": "Ge4TeSe3", "space_group": "R3m", "property": "lattice thermal conductivity", "of": {"temperature_K": 300}, "method": {"name": "the phonons' Boltzmann equation with three-phonon, four-phonon and isotope scattering, and wave-like tunnelling between branches, on forces from r²SCAN+rVV10", "program": "The DFT code, phono3py 4.13 and FourPhonon 1.3, with our own scripts for the force constants", "known_error": "In our test of r²SCAN near 300 K on 44 crystals that are bonded in three dimensions, it lay typically 13% above single crystals' measured values and 50% above polycrystals', and one in ten was off by a factor of 2."}, "notes": ["The conductivity is the ordered model's. Scattering by disorder is left out, so the disordered alloy's may be several times lower, above all where it mixes unlike masses.", "The conductivity is a mean over directions, for the perfect lattice as it is at 0 K, whether or not that survives to this temperature.", "The force constants were fitted to the forces in 170 randomly displaced supercells, without the long-range forces of Born charges, for which the crystal's gap in r²SCAN+rVV10 is too narrow.", "The strongest bonds set the cubic forces' share, which says little of a loosely held atom.", "The carriers' medians are weighted by the heat that each mode carries, and that of the free path needn't be the product of the other two. These medians follow whichever modes still carry the heat, so more scattering can raise them.", "Branches are counted from the lowest at each wavevector.", "The phonons' mesh has 1,215 wavevectors, and a listed mode's share of the heat is that of all its equivalent wavevectors together. The modes nearest Γ also stand for the longer waves that the mesh misses, so their shares, and those of the lowest frequencies, depend on the mesh.", "Tunnelling between branches is in the conductivity, and is left out of the shares of the heat and of the medians. Tunnelling isn't calculated again for any figure in grains, with one isotope or without four-phonon scattering.", "The grains' walls are taken to scatter every phonon.", "Wavevectors q are in the reciprocal axes of the conventional cell.", "The values leave out spin–orbit coupling.", "The remaining notes are on the crystal's structure and ground state.", "The ground state's two gaps alone don't show whether spin–orbit coupling has inverted the bands.", "With spin–orbit coupling a gap in r²SCAN+rVV10 is usually too narrow, unless the bands are inverted, so it needn't be nearer the real one than the gap without."], "caution": "The crystal's structure or ground state is in some doubt; see the notes after the results.", "values": {"conductivity_W_per_m_K": 2.2, "conductivity_by_axis_W_per_m_K": {"a": 2.4, "b": 2.4, "c": 1.7}, "isotopically_pure_conductivity_W_per_m_K": 2.2, "conductivity_in_100_nm_grains_W_per_m_K": 1.9, "lattice_thermal_diffusivity_mm2_per_s": 1.3, "isochoric_heat_capacity_MJ_per_m3_K": 1.65, "heat_carriers": {"median_free_path_nm": 8.7, "median_speed_km_per_s": 1.7, "median_lifetime_ps": 5.4, "percent_of_heat_capacity_that_carries_half_the_heat": 3.4}, "frequency_below_which_heat_is_carried_cm-1": {"50%": 50, "90%": 123}, "percent_of_heat_by_frequency_cm-1": {"0 to 20": 9, "20 to 40": 27, "40 to 60": 23, "60 to 80": 15, "80 to 100": 11, "100 to 120": 5, "120 to 140": 3, "140 to 160": 3, "over 160": 4}, "percent_of_heat_by_branch": {"1": 18, "2": 20, "3": 21, "4": 4, "5": 3, "6": 3, "7 to 24": 31}, "modes_that_carry_the_most_heat": [{"branch": 3, "at": "q = (1/9, 0, 0)", "equivalent_wavevectors": 6, "frequency_cm-1": 22, "speed_km_per_s": 4.3, "lifetime_ps": 26, "percent_of_heat": 4.1}, {"branch": 2, "at": "q = (1/9, 0, 0)", "equivalent_wavevectors": 6, "frequency_cm-1": 13, "speed_km_per_s": 2.7, "lifetime_ps": 38, "percent_of_heat": 2.4}, {"branch": 3, "at": "q = (1/9, 1/9, 1/5)", "equivalent_wavevectors": 12, "frequency_cm-1": 44, "speed_km_per_s": 3.6, "lifetime_ps": 9.6, "percent_of_heat": 1.7}, {"branch": 3, "at": "q = (1/9, 1/9, 0)", "equivalent_wavevectors": 6, "frequency_cm-1": 37, "speed_km_per_s": 3.8, "lifetime_ps": 16, "percent_of_heat": 1.6}, {"branch": 1, "at": "q = (1/9, 0, 0)", "equivalent_wavevectors": 6, "frequency_cm-1": 12, "speed_km_per_s": 2.5, "lifetime_ps": 30, "percent_of_heat": 1.6}, {"branch": 3, "at": "q = (1/9, 0, 1/5)", "equivalent_wavevectors": 6, "frequency_cm-1": 33, "speed_km_per_s": 4.0, "lifetime_ps": 12, "percent_of_heat": 1.6}, {"branch": 3, "at": "q = (0, 1/9, 1/5)", "equivalent_wavevectors": 6, "frequency_cm-1": 27, "speed_km_per_s": 3.2, "lifetime_ps": 17, "percent_of_heat": 1.5}, {"branch": 2, "at": "q = (1/9, 1/9, 1/5)", "equivalent_wavevectors": 12, "frequency_cm-1": 23, "speed_km_per_s": 2.9, "lifetime_ps": 13, "percent_of_heat": 1.4}], "heat_capacity_weighted_anharmonic_linewidth_percent_of_frequency": 2.8, "cubic_forces_at_classical_thermal_displacements_percent_of_harmonic": 24, "four_phonon_percent_of_heat_carrying_phonons_scattering": 9, "tunnelling_percent_of_conductivity": 9}, "structure": {"cell": {"a": 7.955, "c": 10.702}, "sites": [["Ge", "3a", 0, 0, 0], ["Ge", "9b", 0.1599, 0.8401, 0.3338], ["Te", "3a", 0, 0, 0.5296], ["Se", "9b", 0.1672, 0.8328, 0.8763]], "relaxed_in": "r²SCAN+rVV10", "starting_structure": "an ordered model of a disordered alloy, made by putting other elements into a structure from the Materials Project or the Crystallography Open Database and relaxing it with the learned potential PET-OMat"}, "ground_state": {"method": "r²SCAN+rVV10", "program": "dft", "energy_above_hull_meV_per_atom": 65, "magnetic_order": "none"}, "notes_on_the_results": {"notes": ["The conductivity would be 10% higher without four-phonon scattering, and 4% lower in the relaxation-time approximation.", "Our own correction for the longest sound waves, which phono3py's mesh samples poorly, gives 6% of the conductivity.", "A separate calculation of its harmonic spectrum, by frozen waves, found no imaginary mode at its own wavevectors.", "The remaining notes are on the crystal's structure and ground state.", "In r²SCAN+rVV10, a gap as narrow as this crystal's is often half the real one, or less."]}, "run_times": {"this_property": ["Drawing of randomly displaced supercells: 1 s on 4 vCPUs (Intel Xeon).", "r²SCAN+rVV10 single point, 174 runs: from 12 s (24 atoms, 3×3×3 k-mesh) to 41 s (40 atoms, 30 k-points) on 16 vCPUs (AMD EPYC), summing to 67 min.", "phono3py and FourPhonon, phonon Boltzmann transport with three-phonon scattering and randomly sampled four-phonon processes, after a fit of force constants to given forces (8 atoms, 1,215 three-phonon q-points): 3.7 min on 16 vCPUs (Intel Xeon).", "Together these used 19 vCPU-hours."]}}